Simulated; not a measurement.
{"formula": "Cu4Au3Al2", "space_group": "P-1", "property": "Bader charges", "method": {"name": "r²SCAN, with Bader's analysis of the density", "program": "our DFT code", "known_error": "In our tests on over 100 crystals, our DFT code's and VASP's mean charges of an element differed by 0.01 e in the median, and by about 0.3 e at most, in perchlorates, where our DFT code's match a calculation with all the electrons."}, "notes": ["Sites are numbered by element in the order of the structure's list, and are given only where an element's atoms differ by 0.05 e or more.", "A Bader charge is not an oxidation state: in a salt it's usually smaller, and in an alloy it also counts how the atoms share the space.", "Our own script averages the atoms' charges, and gives any maximum of the density on a bond between two like atoms of a non-metal or metalloid to those atoms.", "Electrons between the atoms, as in an electride, count as an atom's unless the density has a maximum there.", "The values leave out spin–orbit coupling."], "structure": {"cell": {"a": 4.527, "b": 4.767, "c": 7.021, "alpha": 72.42, "beta": 77.53, "gamma": 62}, "sites": [["Cu", "2i", 0.1116, 0.7747, 0.6624], ["Cu", "2i", 0.3218, 0.3596, 0.9961], ["Au", "1a", 0, 0, 0], ["Au", "2i", 0.449, 0.1268, 0.6703], ["Al", "2i", 0.2309, 0.54, 0.3242]], "relaxed_in": "r²SCAN", "starting_structure": "a calculated one from the Alexandria database"}, "values": {"mean_charges_e": {"Cu": -0.02, "Au": -1.14, "Al": 1.77}, "charges_of_unlike_sites_e": {"Cu1": -0.1, "Cu2": 0.05, "Au1": -0.86, "Au2": -1.29}, "mean_basin_volumes_Å3": {"Cu": 12.5, "Au": 21.0, "Al": 7.0}}, "ground_state": {"method": "r²SCAN", "program": "our DFT code", "energy_above_hull_meV_per_atom": 25, "magnetic_order": "none"}, "run_times": {"this_property": ["Our DFT code, r²SCAN single point with Bader charges (9 atoms, 792 k-points): 25 s on 16 vCPUs (AMD EPYC)."]}}